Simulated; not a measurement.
{"property": "capture of carriers at a defect's level", "host": "bixbyite In₂O₃", "formula": "In2O3", "space_group": "Ia-3", "defect": "a vacancy of O next to a vacancy of O", "symbol": "v_O–v_O", "level": "(+3/+2)", "series": ["Capture at the levels of v_O–v_O in bixbyite In₂O₃", "Capture at the (+3/+2) level of v_O in bixbyite In₂O₃, alone and with a neighbouring defect"], "method": "Every value is calculated by DFT, and not measured, in our plane-wave PAW DFT code. Each is under its method's name: the screened hybrid HSE06; DD-r²SCAN, which is r²SCAN with a share of 1/ε∞ = 0.232 of unscreened exact exchange; the middle-range hybrid HISS; or plain r²SCAN, whose gap is too narrow. The cell has 160 sites, on r²SCAN's lattice, with one mean-value k-point and smooth cutoffs centred on 510 eV (HSE06 and HISS) and 540 eV (DD-r²SCAN and r²SCAN). Each charge's start came from a search of many sites, shapes and spins in r²SCAN and HSE06, on an earlier build. HSE06 relaxed those starts. To find two states that a downhill path joins, one charge's structure is then given the other charge and relaxed. Each method relaxed both states at those spins, and followed each along the line through the minima, with closed shells kept unpolarised. Lower electronic states were searched for at both minima's structures, and not at the other points. The points take a looser SCF tolerance than the default, which moved a test's energy by under 0.2 meV. Where the carrier leaves its orbital on the defect, the difference of the two curves is extended as a straight line. Levels have Kumagai and Oba's correction (Phys. Rev. B 89, 195205), and count from that method's own band edges. The ions beyond the cell are added, as a second vibration that a point charge displaces, to the relaxation energies, Huang–Rhys factors, light, barriers and cross-sections. Cross-sections follow Alkauskas, Yan and Van de Walle (Phys. Rev. B 90, 075202), on each method's anharmonic curves. All take HSE06's electron–phonon coupling with the bands within 26 meV of the edge, uncorrected for the cell's charge, and a point charge's Sommerfeld factor at HSE06's harmonic mean mass. That analysis is by our own code. There is no spin–orbit coupling, dispersion term, vibrational entropy or narrowing of the gap by vibrations.", "lab_check": {"result": "This kind missed most of the marks that were set before it was compared with measurements. Only its levels passed. The figures are HSE06's, mostly for Si, Ge and GaN, and no gate oxide or silicon nitride was checked.", "levels": "Passed in HSE06 and DD-r²SCAN, and missed in the other two. 55 of 57 were found, and missed by 0.13 eV on average (10% of the gap), and by up to 0.67. DD-r²SCAN's missed by 0.13, HISS's by 0.18 and r²SCAN's by 0.28. Differences within a host missed by 0.14 eV, which is 90% of their mean size, though those over 0.2 eV had the right sign in 93% of pairs. The only three in oxides (Ga₂O₃ and ZnO) were all about 0.4 eV too shallow (34 to 71% of their depth). HSE06's gaps of GaN and AlN are 8% too narrow, and the other hybrids' 5 to 16% too wide. Oxides' gaps may be further off.", "relaxation_energies": "Missed. 20 were too large by 0.17 eV on average (53% of the measured mean), as an offset and not a factor, and the other hybrids' were larger still. In GaN about 0.07 eV of that comes from how the measured ones are defined. Changes within a host were good to 28%, and those over 0.1 eV had the right sign in 96% of pairs. Ten phonon energies were 37% too low, largely as they leave out the ions beyond the cell.", "light": "Missed. All 16 energies were too low, by 0.45 eV on average (17%; DD-r²SCAN's missed by 12% and HISS's by 11%) and by up to 1.3 in ZnO, though changes over 0.2 eV within a host all had the right sign. Ten widths in GaN were within 11% on average, but their order was unreliable.", "cross_sections": "Missed badly. 30 of 44 got a value. The 16 that release under three times their relaxation energy were off by a median factor of 10, and by up to 10⁵. The other 14 were off by a median factor of about 6,000, and by up to 10¹⁰ or more, nearly all too low, as were all 7 at attractive centres.", "barriers": "Missed. The cross-sections' own had a value for only 11, which missed by 0.02 eV on average, or as much as their size. Of the 16 classical barriers on the curves, 8 were under 0.1 eV, and the rest were 0.12 to 2.3 eV. So a high barrier or a small cross-section here doesn't show that the real capture is slow."}, "known_error": "A random sample, of 69 levels of 25 defects, was repeated in HSE06 in a cell about twice as large, at one k-point. In gaps over 2 eV the levels moved by 0.3% of the gap on average, the relaxation energies by 1.5% of their mean and the barriers by 5% of theirs. In narrower gaps those were 1.3%, 7% and 27%, the last mostly in a few cases. Cross-sections typically moved under twofold, but at worst by over 10⁵ (in Ge). By the later, fuller set of those repeats, about one in nine distances between the minima, and one in seven Huang–Rhys factors, moved by 10% or more. Searching 26 crossings in all coordinates changed their barriers by about 20% of their mean, and lowered 5 by over 0.1 eV. In a small cell, VASP's HSE06 repeated 172 sums of the two relaxation energies to 0.3% of their mean in the wider gaps, and to 0.5% in the narrower. In one more it ended in another electronic state, and was 55% higher. A barrier that rests on an extended curve is rough. Searching 61 defects again, with three times the random moves, found a lower state at 7 of their 183 stable charges (4%).", "definitions": "Q is the mass-weighted distance along the straight line from the higher charge's minimum (x = 0) to the lower's (x = 1). A charge's relaxation energy is its energy at the other's structure above its own minimum. Its phonon energy is from the cell's curvature along Q about that minimum, and its Huang–Rhys factor counts the phonons in its relaxation. A barrier on the curves is the least classical energy at which the two states meet, with the carrier at its band's edge. Tunnelling or a crossing off the line can make a real activation energy far lower, and a repulsive centre's field adds to it. Marcus's is (released − λ)²/4λ, for the mean relaxation energy λ, where the two are within twofold. A capture is inverted if it releases more than the final charge's relaxation energy. Light's energies are vertical ones, between the level and that band's edge. They're given where they lie in the gap and both charges keep the carrier on the defect, and don't show that it glows. A width is at half height, for a Gaussian. It takes one vibration along the line for all those in the cell, and so is narrower than they would give wherever soft and stiff ones both take part. A cross-section is for direct capture by many phonons alone, into one final structure, and is the coefficient over √(3kT/m), with the density-of-states mass. It leaves out capture through excited or hydrogen-like states, other vibrations, Auger capture and light, so a real one can be far larger. The carrier is taken to be in its band, though many oxides trap holes by themselves. A host's atom between the sites, with an empty site beside it, has sometimes just swung aside by about 1 Å, with its bonds whole. A small v is a vacancy.", "notes_with_values_in_HSE06_unless_they_name_another_method": ["In this host HSE06 traps a hole with no defect, about 0.12 eV from its band's edge. So a defect binds one only by as much as its level is deeper than that.", "Some of these results are doubtful; see the notes after them."], "band_gap_eV": {"HSE06": 2.6, "DD-r²SCAN": 3.52, "HISS": 3.55, "r²SCAN": 1.67}, "level_above_valence_band_eV": {"HSE06": 1.26, "DD-r²SCAN": 1.8, "HISS": 1.86, "r²SCAN": 0.52}, "distance_between_the_minima_u½Å": {"HSE06": 3.06, "DD-r²SCAN": 3.09, "HISS": 3.17, "r²SCAN": 2.87}, "longest_move_of_an_atom_Å": {"HSE06": 0.24, "DD-r²SCAN": 0.24, "HISS": 0.25, "r²SCAN": 0.22}, "part_of_each_relaxation_energy_from_ions_beyond_the_cell_eV": 0.22, "states": [{"charge": 3, "net_spin_μB": 1, "structure_in_HSE06": "A 4-fold site of O is empty. A 4-fold site of O is empty. The two empty sites are 2.96 Å apart.", "relaxation_energy_eV": {"HSE06": 0.71, "DD-r²SCAN": 0.76, "HISS": 0.83, "r²SCAN": 0.61}, "phonon_energy_meV": {"HSE06": 21, "DD-r²SCAN": 22, "HISS": 22, "r²SCAN": 20}, "Huang_Rhys_factor": {"HSE06": 27.0, "DD-r²SCAN": 28.0, "HISS": 30.0, "r²SCAN": 23.0}}, {"charge": 2, "net_spin_μB": 0, "structure_in_HSE06": "A 4-fold site of O is empty. A 4-fold site of O is empty. The two empty sites are 2.96 Å apart.", "relaxation_energy_eV": {"HSE06": 0.62, "DD-r²SCAN": 0.67, "HISS": 0.73, "r²SCAN": 0.55}, "phonon_energy_meV": {"HSE06": 20, "DD-r²SCAN": 21, "HISS": 21, "r²SCAN": 19}, "Huang_Rhys_factor": {"HSE06": 23.0, "DD-r²SCAN": 25.0, "HISS": 27.0, "r²SCAN": 20.0}}], "electron_capture": {"reaction": "v_O–v_O(+3) + e⁻ → v_O–v_O(+2)", "centre": "attractive", "energy_released_eV": {"HSE06": 1.35, "DD-r²SCAN": 1.72, "HISS": 1.68, "r²SCAN": 1.15}, "barrier_rests_on_an_extended_curve_in": "HSE06, DD-r²SCAN, HISS and r²SCAN", "Marcus's_barrier_eV": {"HSE06": 0.18, "DD-r²SCAN": 0.35, "HISS": 0.26, "r²SCAN": 0.14}, "emitted_light_eV": {"HSE06": 0.73, "DD-r²SCAN": 1.05, "HISS": 0.95, "r²SCAN": 0.6}, "its_width_at_0_K_eV": {"HSE06": 0.35, "DD-r²SCAN": 0.36, "HISS": 0.37, "r²SCAN": 0.34}, "absorbed_light_that_frees_the_carrier_eV": {"HSE06": 2.05, "DD-r²SCAN": 2.48, "HISS": 2.51}, "direct_multiphonon_cross_section_at_300_K_cm²": {"HSE06": 1.8e-14, "DD-r²SCAN": 4.6e-17, "HISS": 4.5e-16, "r²SCAN": 6.7e-14}, "its_range_among_the_hybrids_in_decades": 2.6, "in_HSE06": {"coupling_eV_per_u½Å": 0.13, "coupling_taken_at": "v_O–v_O(+2)", "Sommerfeld_factor_at_300_K": 22.0, "coefficient_at_300_K_cm³_per_s": 4.4e-07, "cross_section_cm²": {"150 K": 8.5e-15, "450 K": 4e-14}, "its_activation_energy_near_300_K_eV": 0.05}}, "hole_capture": {"reaction": "v_O–v_O(+2) + h⁺ → v_O–v_O(+3)", "centre": "repulsive", "energy_released_eV": {"HSE06": 1.26, "DD-r²SCAN": 1.8, "HISS": 1.86, "r²SCAN": 0.52}, "barrier_on_the_curves_eV": {"r²SCAN": 0.0}, "Marcus's_barrier_eV": {"HSE06": 0.13, "DD-r²SCAN": 0.41, "HISS": 0.37, "r²SCAN": 0.0}, "emitted_light_eV": {"HSE06": 0.55, "DD-r²SCAN": 1.04, "HISS": 1.03}, "its_width_at_0_K_eV": {"HSE06": 0.38, "DD-r²SCAN": 0.39, "HISS": 0.41}, "absorbed_light_that_frees_the_carrier_eV": {"HSE06": 1.88, "DD-r²SCAN": 2.47, "HISS": 2.59, "r²SCAN": 1.07}, "doubts_on_the_cross_section": "The coupling along the line is very weak, as it is where symmetry forbids it, so other vibrations, or a band just past the edge, may carry the capture. A point charge overstates the repulsion of so heavy or weakly screened a carrier.", "direct_multiphonon_cross_section_at_300_K_cm²": {"HSE06": "under 1e-24", "DD-r²SCAN": "under 1e-24", "HISS": "under 1e-24", "r²SCAN": "under 1e-24"}, "in_HSE06": {"coupling_eV_per_u½Å": 0.0007, "coupling_taken_at": "v_O–v_O(+3)", "Sommerfeld_factor_at_300_K": 2.3e-10}}, "agreement_between_methods": {"the_level_lies": {"in the gap's lower half": "HSE06 and r²SCAN", "in the gap's upper half": "DD-r²SCAN and HISS"}, "the_lower_barrier_on_the_curves_is": {"the hole's": "HSE06, DD-r²SCAN, HISS and r²SCAN"}, "the_electron's_capture_is": {"inverted": "HSE06, DD-r²SCAN, HISS and r²SCAN"}, "the_hole's_capture_is": {"inverted": "HSE06, DD-r²SCAN and HISS", "not inverted": "r²SCAN"}, "range_of_λ_among_the_hybrids_as_percent_of_its_mean": 16}, "atoms_in_HSE06": {"orbital_that_takes_the_carrier": "By Löwdin's projections at x = 0.5 and one k-point, which can make like atoms differ, it has 38% on In1 (mostly p), and 7% on the half of the atoms that is furthest from the defect.", "bonds_and_near_distances_that_change_most_Å_from_+3_to_+2": ["In3–In1 4.067 → 3.831", "In2–In1 4.068 → 3.833", "In6–In1 4.115 → 3.890", "In1–O9 2.178 → 2.293", "O8–In1 2.178 → 2.293", "In1–O3 2.127 → 2.214", "O4–In1 2.127 → 2.214", "O11–In9 2.268 → 2.229", "In8–O10 2.268 → 2.229"], "shortest_distances_between_a_vacancy's_neighbours_Å": ["In–In 3.52 → 3.47 (3.37 in the perfect crystal)", "In–In 3.52 → 3.47 (3.37 in the perfect crystal)", "In–In 3.57 → 3.54 (3.36 in the perfect crystal)", "In–In 3.57 → 3.54 (3.36 in the perfect crystal)", "In–In 3.67 → 3.63 (3.37 in the perfect crystal)", "In–In 3.67 → 3.63 (3.37 in the perfect crystal)"], "columns": "atom | place at x = 0, in Å from the defect's middle | move to x = 1, in Å | moments at x = 0 and 1, in μB | Bader charges likewise", "nearest_atoms": ["In1 | 0.00 0.00 -1.60 | 0.00 0.00 0.23 | 0.42 0.00 | 1.36 0.95", "In2 | 0.05 -2.68 1.45 | 0.01 0.05 -0.04 | 0.04 0.00 | 1.91 1.89", "In3 | -0.05 2.68 1.45 | -0.01 -0.05 -0.04 | 0.04 0.00 | 1.91 1.88", "In4 | 2.29 2.65 -1.25 | -0.02 -0.03 -0.01 | 0.02 0.00 | 1.92 1.91", "In5 | -2.29 -2.66 -1.25 | 0.02 0.03 -0.01 | 0.02 0.00 | 1.92 1.91", "In6 | 2.71 0.24 1.48 | -0.04 0.01 -0.04 | 0.03 0.00 | 1.91 1.90", "In7 | -2.71 -0.24 1.48 | 0.04 -0.01 -0.03 | 0.03 0.00 | 1.91 1.90", "O1 | 3.56 1.50 -0.04 | 0.02 0.01 -0.01 | 0.01 0.00 | -1.30 -1.30", "O2 | -3.56 -1.50 -0.04 | -0.02 -0.01 -0.01 | 0.01 0.00 | -1.30 -1.30", "O3 | -1.45 -1.21 -2.59 | 0.03 0.02 0.01 | 0.04 0.00 | -1.29 -1.30", "O4 | 1.45 1.21 -2.59 | -0.03 -0.02 0.00 | 0.04 0.00 | -1.29 -1.30", "O5 | 1.36 1.53 2.58 | -0.01 0.00 0.02 | 0.01 0.00 | -1.29 -1.30", "O6 | -1.36 -1.53 2.58 | 0.01 0.00 0.02 | 0.01 0.00 | -1.29 -1.30", "O7 | -1.41 -3.77 0.35 | 0.00 0.01 0.00 | 0.01 0.00 | -1.29 -1.30", "O8 | 1.32 -1.58 -2.30 | 0.02 -0.01 -0.02 | 0.05 0.00 | -1.29 -1.30", "O9 | -1.32 1.58 -2.30 | -0.02 0.01 -0.02 | 0.05 0.00 | -1.29 -1.30", "O10 | -1.41 1.22 2.28 | -0.02 0.00 0.04 | 0.02 0.00 | -1.30 -1.30", "O11 | 1.41 -1.22 2.28 | 0.02 0.00 0.04 | 0.02 0.00 | -1.30 -1.30", "In8 | -2.23 2.57 3.92 | 0.00 0.00 0.00 | 0.00 0.00 | 1.97 1.97", "In9 | 2.23 -2.57 3.92 | 0.00 0.00 0.00 | 0.00 0.00 | 1.97 1.97"]}, "curves_in_HSE06": {"columns": "x | Q in u½Å | the cell's energy in eV above its own minimum, of v_O–v_O(+3) | of v_O–v_O(+2). Brackets mark a point that the curve leaves out, as one charge's electrons are changing their state there or before it, and a dash one that wasn't obtained.", "points": ["-3.23 | -9.87 | 2.598 | –", "-1.95 | -5.97 | 1.261 | (2.269)", "-1.17 | -3.57 | 0.558 | (1.480)", "-0.54 | -1.65 | 0.132 | (0.858)", "0.00 | 0.00 | 0.000 | 0.397", "0.25 | 0.76 | 0.030 | 0.231", "0.50 | 1.53 | 0.121 | 0.106", "0.75 | 2.29 | 0.273 | 0.027", "1.00 | 3.06 | 0.486 | 0.000", "1.57 | 4.82 | 1.189 | 0.148", "2.15 | 6.59 | 2.160 | 0.602", "2.76 | 8.44 | (3.179) | 1.393", "3.41 | 10.44 | – | 2.586"]}, "host_crystal": {"primitive_cell_Å": ["5.0785 5.0785 5.0785", "5.0785 -5.0785 -5.0785", "-5.0785 5.0785 -5.0785"], "supercell_matrix": [[-1, 1, 0], [-1, -1, -2], [-1, -2, -1]], "nearest_image_Å": 14.4, "means_over_directions_in_r²SCAN": {"optical_permittivity": 4.31, "static_permittivity": 10.5, "mean_longitudinal_optical_phonon_meV": 70}, "masses_of_one_band_and_valley_in_HSE06": {"electron": {"density_of_states": 0.22, "harmonic_mean": 0.22}, "hole": {"density_of_states": 5.0, "harmonic_mean": 4.4}}}, "notes_on_the_results": {"notes_with_values_in_HSE06_unless_they_name_another_method": ["This v_O–v_O(+3) lies 0.04 eV above the lowest that was found at that charge. The level between the two charges' lowest states is at 1.29 eV from the valence band's edge.", "v_O–v_O(+3) is never the lowest charge (a negative U), by at least 0.23 eV: +4 and +2 are equal at 1.53 eV from the valence band's edge.", "In the search for starts this pair at +3 lay above its separated parts at every Fermi level, so there it isn't bound, and would last only while they can't move.", "When the lowest v_O–v_O(+3) was given an electron, it relaxed to a state 0.56 eV above the lowest v_O–v_O(+2)."]}, "run_times": ["HSE06 relaxation and search for lower electronic states in our DFT code, 4 runs (158 atoms): 24 to 30 s each on one H200.", "HSE06 in our DFT code: both charges' relaxations, the points of both curves, and the searches for lower electronic states (158 atoms): 168 s on one H200.", "HSE06 relaxation of the perfect supercell, and band edges in the primitive cell, in our DFT code (160 atoms): 18 s on one H200.", "HSE06 electron–phonon couplings with the band edges in our DFT code (158 atoms): 206 s on one H200.", "DD-r²SCAN in our DFT code: both charges' relaxations, the points of both curves, and the searches for lower electronic states (158 atoms): 221 s on one H200.", "DD-r²SCAN relaxation of the perfect supercell, and band edges in the primitive cell, in our DFT code (160 atoms): 17 s on one H100.", "HISS in our DFT code: both charges' relaxations, the points of both curves, and the searches for lower electronic states (158 atoms): 226 s on one H200.", "HISS relaxation of the perfect supercell, and band edges in the primitive cell, in our DFT code (160 atoms): 38 s on one H200.", "r²SCAN in our DFT code: both charges' relaxations, the points of both curves, and the searches for lower electronic states (158 atoms): 534 s on 32 vCPUs (AMD EPYC).", "r²SCAN relaxation of the perfect supercell, and band edges in the primitive cell, in our DFT code (160 atoms): 28 s on 32 vCPUs (AMD EPYC)."]}